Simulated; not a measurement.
{"what": "Modifying a surface, as before an etch: added O, on bare Al(110)", "coverage": "4 O atoms in the cell, which is 4.4 per nm², or 1/2 for each (1×1) cell of the unreconstructed face", "series": "The coverage changes, through 1, 2, 4, 6, 8, 12, 16 and 24 in the cell.", "method": "Plane-wave PAW DFT in our DFT code, with a smooth cutoff centred on 570 eV, a shifted 3×4 mesh, a dipole correction, and Gaussian smearing of 0.2 eV, extrapolated to zero. Slabs and gases were relaxed in r²SCAN+rVV10. RPBE and rev-vdW-DF2 are single points on the r²SCAN+rVV10 structures and lattice, and of those only rev-vdW-DF2 has dispersion. The cell keeps the untreated lattice, so a modified layer can be strained. Energies have no zero-point, thermal or spin–orbit terms, and none is a barrier. Each slab's energy had a search for lower electronic states, spin-polarised ones included. Each gas is the lowest of a few shapes, in each functional's own lowest spin, which needn't be the measured ground state.", "starting_surface": "Al₆₄, over 90.0 Å². The slab was cut from the bulk crystal, with 8 atomic layers. The lowest 3 are held at the bulk's places.", "search": "Basin hopping with short anneals, on the learned potentials PET-MAD-XS and PET-MAD-S (1.6), which have no spin, tried 6,769 structures, with the added atoms on the surface, in its bonds and beneath it. From the lowest, 200 more were tried on another learned potential. The lowest structures at a lower coverage (repeated at other sites) and with other added elements were also tried here, first on a learned potential. The surface's own atoms could move, but none was added or lost. A structure didn't count if a molecule had come off, if two like added atoms had bonded, if one lay among the held atoms, or if it stood over 6 Å above the starting top. DFT calculated 19 of them and relaxed 8, with PET-MAD-S choosing the optimiser's steps. DFT ranked them without spin, apart from the few that had a search for lower states. The lowest in this cell needn't be the real surface's form, nor one that it can reach.", "known_errors": "This kind's check against measurements passed for structures, and missed for energies and levels. In r²SCAN+rVV10, 25 bond lengths of adatoms on metals, Si and Ge were off by a mean 1.3% (0.03 Å), and the commonest site was right in all 30 layers, though for I on Ni(100) the lowest structure was a rebuilt one, and not the measured overlayer. It overbound H, O, Cl and I on metals by a mean 12% of the bond to the free atom (0.41 eV in 14 cases, against a mark of 8%), and by 28% in the four with a halogen. On those 14, rev-vdW-DF2 erred by 12% and RPBE by 5%. They take the lowest calculated coverage, which can be below the measured one. In r²SCAN+rVV10, eight changes of a work function, ionisation energy or electron affinity were off by a mean 38% (0.51 eV, against a mark of 25%), and 11 of 12 measured signs were right. The largest error was 87% (2.6 eV), for O on diamond, where the search found a rebuilt layer that the real surface needn't have. Against nine measured enthalpies of reactions among main-group gases, the bare electronic energies were off by a mean 2% (0.16 eV) in r²SCAN+rVV10, 8% in RPBE, 5% in rev-vdW-DF2 and 2% in HSE06. Against four of tungsten's fluorides, which also lack spin–orbit coupling, r²SCAN+rVV10 overbound by a mean 7% (0.9 eV). Removal energies haven't been checked against measurements, and aren't etch rates. They can jump by several eV between coverages, with how well the hole heals. Of about 1,600 whose remaining atoms another calculation also reached, a fifth were over 10% lower with the rest in its lowest known form. RPBE's removal energies can be far below the others'. In one test each on Si, TiN and HfO₂, relaxing the slabs in RPBE at its own volume raised them by 1, 5 and 19% (up to 0.65 eV), which closed under a fifth of that difference. A second search, twice as hard and from another seed, ended over 0.05 eV a cell above or below the first in 3 of 78 plain overlayers, and in 33 of 76 rebuilt layers. Those 33 differed by a median 3% of the mean reaction energy (0.04 eV), and four by over 10%. On the same structures and one k-point, VASP differed from our DFT code by a mean 0.7% in both 173 reaction energies (0.01 eV) and 100 removal energies (0.03 eV). Lower structures can still have been missed. A rebuilt layer's shift of levels depends on the structure that its search ended in, which all the methods share. In 76 such layers a second search moved it by a mean 22% (0.24 eV) in r²SCAN+rVV10, and by up to 2 eV, with a change of sign. It moved 78 plain overlayers' shifts by a mean 4%, and seven of those by 0.05 to 0.5 eV.", "lowest_structure_in_r²SCAN+rVV10": "Back bonds broken in the cell: 13. Added atoms that lie beneath a neighbour: 1. Atoms other than H, N, O, S and halogens that lie over 1.2 Å from the starting places that they best match: 3 Al (up to 4.0 Å; 1 lifted by over 1.5 Å, and at most 1.6). New bonds among the surface's own atoms: 2 Al–Al.", "reaction_energies_eV (negative is downhill)": [{"reaction": "1/2 O₂(g) → O(surface)", "mean_from_the_starting_surface": {"r²SCAN+rVV10": -4.56, "RPBE": -3.94, "rev-vdW-DF2": -4.46}, "methods_on_its_sign": "they agree", "mean_from_2_to_4_in_the_cell": {"r²SCAN+rVV10": -4.77, "RPBE": -4.21, "rev-vdW-DF2": -4.75}}, {"reaction": "O(g) → O(surface)", "mean_from_the_starting_surface": {"r²SCAN+rVV10": -7.4, "RPBE": -6.84, "rev-vdW-DF2": -7.54}, "methods_on_its_sign": "they agree"}, {"reaction": "H₂O(g) → O(surface) + H₂(g)", "mean_from_the_starting_surface": {"r²SCAN+rVV10": -2.08, "RPBE": -1.58, "rev-vdW-DF2": -2.04}, "methods_on_its_sign": "they agree"}], "taking_off_an_atom": {"about": "The energy to take one atom of the surface into the gas, alone or with ligands from within 5 Å. PET-MAD-S ranked up to 12 unlike atoms that have enough within that reach, mostly with only their own and the nearest others, and DFT relaxed what the easiest of those left behind. That had no further search, so each value is an upper bound on its reaction's energy in this cell. A lone atom was taken from a modified site. Bonds and moves are net changes, since a like atom can drop into the hole. Only these products were tried.", "from_this_surface": [{"leaves_as": "Al(g)", "its_unpaired_electrons_in_r²SCAN+rVV10": 1, "energy_eV": {"r²SCAN+rVV10": 4.01, "RPBE": 3.55, "rev-vdW-DF2": 3.66}, "methods_on_the_sign": "they agree", "bonds_cut": {"Al–Al": 8, "Al–O": 1}, "net_bonds_gained_by_the_rest": {"Al–O": 1, "Al–Al": 2}, "atoms_tried": 6, "largest_move_of_the_rest_Å": 1.38}, {"leaves_as": "AlO(g)", "its_unpaired_electrons_in_r²SCAN+rVV10": 1, "energy_eV": {"r²SCAN+rVV10": 6.34, "RPBE": 5.15, "rev-vdW-DF2": 5.8}, "methods_on_the_sign": "they agree", "bonds_cut": {"Al–Al": 8, "Al–O": 2}, "net_bonds_gained_by_the_rest": {"Al–Al": 3}, "its_ligands": "It had 1 of its 1 ligand already.", "atoms_tried": 12, "largest_move_of_the_rest_Å": 1.39}], "from_the_starting_surface": [{"leaves_as": "Al(g)", "its_unpaired_electrons_in_r²SCAN+rVV10": 1, "energy_eV": {"r²SCAN+rVV10": 3.92, "RPBE": 3.27, "rev-vdW-DF2": 3.48}, "methods_on_the_sign": "they agree", "bonds_cut": {"Al–Al": 7}, "atoms_tried": 3, "largest_move_of_the_rest_Å": 0.09}]}, "the_modified_layer": {"about": "All in r²SCAN+rVV10, as means over each group. For the surface's own atoms, two numbers are the values before and after the modification. Bonds are judged by distance. A back bond joins two of the starting surface's atoms, other than H and terminal groups, and counts as broken once it's 25% longer or another atom has gone into it. ICOHP (more negative for a stronger covalent bond, and not a bond energy) and the bond order ICOBI come from our DFT code's own, still provisional projection, and compare only between bonds of the same elements. Bader's charges are left out where their basins are in doubt. Löwdin's depend on the projection, and show only trends.", "added_atoms": [{"atoms": "2 O, bonded to 3 Al", "height_over_those_Å": 0.46, "Bader_charge_e": -1.78, "Löwdin_charge_e": -0.83, "O–Al": {"length_Å": 1.842, "range_Å": [1.81, 1.88], "ICOHP_eV": -5.16, "ICOBI": 0.51}}, {"atoms": "1 O, bonded to 3 Al, with at least one of those over 0.6 Å above it", "height_over_those_Å": 0.12, "Bader_charge_e": -1.82, "Löwdin_charge_e": -0.83, "O–Al": {"length_Å": 1.803, "ICOHP_eV": -5.25, "ICOBI": 0.48}}, {"atoms": "1 O, bonded to 2 Al", "height_over_those_Å": 0.75, "Bader_charge_e": -1.71, "Löwdin_charge_e": -0.85, "O–Al": {"length_Å": 1.705, "ICOHP_eV": -7.18, "ICOBI": 0.8}}], "lowest_and_highest_added_atom_over_the_starting_top_Å": [-0.46, 2.15], "mean_distance_to_the_nearest_like_added_atom_Å": {"O": 2.64}, "the_surface's_atoms": [{"atoms": "4 Al, bonded to 1 O of the added atoms", "rise_Å": -0.04, "Bader_charge_e": [0.0, 0.5], "change_of_Löwdin_charge_e": 0.38, "back_bonds_an_atom": {"before": 9.0, "kept": 7.8, "broken": 1.2}, "kept_back_bonds": {"to": "Al", "length_Å": [2.81, 2.856], "ICOHP_eV": [-1.94, -1.83], "ICOBI": [0.301, 0.27]}}, {"atoms": "1 lifted Al, bonded to 1 O of the added atoms", "rise_Å": 1.56, "Bader_charge_e": [-0.07, null], "change_of_Löwdin_charge_e": 0.59, "back_bonds_an_atom": {"before": 7.0, "kept": 3.0, "broken": 4.0, "new": {"Al": 1.0}}, "kept_back_bonds": {"to": "Al", "length_Å": [2.806, 3.04], "ICOHP_eV": [-2.49, -1.6], "ICOBI": [0.426, 0.268]}}, {"atoms": "1 Al, bonded to 2 O of the added atoms", "rise_Å": 0.92, "Bader_charge_e": [-0.07, null], "change_of_Löwdin_charge_e": 0.56, "back_bonds_an_atom": {"before": 7.0, "kept": 4.0, "broken": 3.0, "new": {"Al": 2.0}}, "kept_back_bonds": {"to": "Al", "length_Å": [2.799, 2.945], "ICOHP_eV": [-2.39, -1.43], "ICOBI": [0.403, 0.211]}}, {"atoms": "1 Al, bonded to 4 O of the added atoms", "rise_Å": 1.23, "Bader_charge_e": [-0.07, 2.57], "change_of_Löwdin_charge_e": 1.31, "back_bonds_an_atom": {"before": 7.0, "kept": 1.0, "broken": 6.0, "new": {"Al": 1.0}}, "kept_back_bonds": {"to": "Al", "length_Å": [2.821, 3.019], "ICOHP_eV": [-2.68, -0.52], "ICOBI": [0.471, 0.044]}}], "broken_back_bonds_in_the_cell": 13}, "levels_eV": {"work_function_before_and_after": {"r²SCAN+rVV10": [4.18, 4.18], "RPBE": [4.03, 4.03], "rev-vdW-DF2": [4.26, 4.28]}, "its_change": {"r²SCAN+rVV10": 0.0, "RPBE": 0.0, "rev-vdW-DF2": 0.02}}, "other_structures": {"others_that_r²SCAN+rVV10_relaxed_to_within_0.01_to_0.2_eV_a_cell": 5, "some_with_other_sites_or_bonds (which needn't be the next lowest)": [{"r²SCAN+rVV10_energy_above_this_one_eV_a_cell": 0.07, "added_atoms": "2 O bonded to 2 Al; 2 O bonded to 3 Al. Broken bonds of the surface's own: 14. New ones: 2."}, {"r²SCAN+rVV10_energy_above_this_one_eV_a_cell": 0.24, "added_atoms": "3 O bonded to 3 Al; 1 O bonded to 2 Al. Broken bonds of the surface's own: 0."}]}, "structure": {"about": "Relaxed in r²SCAN+rVV10, in Cartesian Å, and without its 40 deepest atoms.", "cell": [[11.281, 0.0, 0.0], [0.0, 7.977, 0.0], [0.0, 0.0, 29.0]], "added": ["O 0.14 5.15 13.96", "O 10.04 7.87 13.05", "O 1.29 7.87 12.99", "O 11.25 6.00 11.35"], "others": ["Al 0.78 3.67 13.38", "Al 0.03 6.57 13.05", "Al 0.02 1.25 12.74", "Al 8.59 0.08 11.92", "Al 5.69 0.04 11.89", "Al 2.74 0.07 11.89", "Al 2.97 3.93 11.86", "Al 5.65 4.00 11.82", "Al 7.13 5.97 10.68", "Al 7.11 2.04 10.61", "Al 4.22 6.03 10.60", "Al 4.26 1.97 10.49", "Al 9.90 2.07 10.45", "Al 1.41 2.07 10.41", "Al 1.48 5.86 10.35", "Al 9.80 5.95 10.28", "Al 5.69 7.97 9.13", "Al 8.46 3.97 9.09", "Al 2.79 7.98 9.08", "Al 5.65 4.00 9.06", "Al 8.49 0.05 9.06", "Al 2.85 3.96 9.02", "Al 0.00 0.08 8.93", "Al 11.27 3.92 8.88"]}, "run_times": ["r²SCAN+rVV10 relaxation of the starting surface in our DFT code, with other functionals' single points (64 atoms): 290 s on 16 vCPUs (AMD EPYC).", "r²SCAN+rVV10 relaxations of a gas in our DFT code, with other functionals' single points, 6 runs (1 to 3 atoms): 29 to 1,029 s each on 8 vCPUs (AMD EPYC).", "relaxations with the treatment undone, on the learned potential PET-MAD-S (1.6): 60 s on 32 vCPUs (AMD EPYC 9755).", "r²SCAN+rVV10 relaxations of the surfaces that products leave behind, in our DFT code, with other functionals' single points, 2 runs (63 to 66 atoms): 539 to 1,800 s each on 32 vCPUs (AMD EPYC, Intel Xeon).", "basin hopping on the learned potentials PET-MAD-XS and PET-MAD-S (1.6), 2 runs (68 atoms): 626 to 640 s each on 16 vCPUs (AMD EPYC).", "random changes to structures, with no calculation: 5 s on 4 vCPUs (AMD EPYC).", "relaxations with a learned potential, and not DFT, 3 runs (68 atoms): 1 to 17 s each on one shared H100.", "r²SCAN+rVV10 relaxations of a coverage's candidates in our DFT code, with other functionals' single points (68 atoms): 3,759 s on 32 vCPUs (Intel Xeon)."]}